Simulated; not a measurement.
{"formula": "Bi(SO4)F", "space_group": "C2/m", "property": "refractive index and optical absorption", "method": {"name": "r²SCAN with spin–orbit coupling, by independent particles, with the shift that would give HSE06's gap without the coupling, and without excitons, local fields or phonons", "program": "dft", "known_error": "In our tests it missed 15 measured gaps of compounds of Tl, Pb or Bi by 0.4 eV on average, mostly too low, and eight refractive indices were 4% too high."}, "notes": ["Each transition is smeared by 0.1 eV, which limits how well an onset is placed.", "The remaining notes are on the crystal's structure and ground state.", "With spin–orbit coupling a gap in r²SCAN is usually too narrow, so it needn't be nearer the real one than the gap without."], "caution": "The crystal's structure or ground state is in some doubt; see the notes after the results.", "structure": {"cell": {"a": 9.209, "b": 7.071, "c": 6.586, "beta": 106.52}, "sites": [["Bi", "4i", 0.2072, 0, 0.1424], ["S", "4i", 0.3479, 0, 0.7253], ["O", "4i", 0.2408, 0, 0.5124], ["O", "4i", 0.4957, 0, 0.2784], ["O", "8j", 0.1849, 0.3339, 0.1517], ["F", "4i", 0.0233, 0, 0.8226]], "relaxed_in": "r²SCAN", "starting_structure": "a calculated one from the Alexandria database"}, "values": {"refractive_index_at_long_wavelengths": 1.81, "electronic_permittivity": 3.27, "refractive_index_at_589_nm": 1.84, "refractive_index_at_589_nm_by_polarisation": {"nearly perpendicular to the bc plane": 1.81, "at 6° from c": 1.85, "along b": 1.87}, "birefringence_at_long_wavelengths": 0.047, "birefringence_at_589_nm": 0.059, "abbe_number": 31, "onset_of_direct_absorption_at_1_per_μm_eV": 4.79, "onset_above_band_gap_eV": 0.01, "onset_of_direct_absorption_at_10_per_μm_eV": 5.03, "direct_absorption_at_589_nm_per_μm": 0, "efficiency_of_an_ideal_solar_cell_0.5_μm_thick_by_direct_absorption_percent": 0.0}, "ground_state": {"method": "r²SCAN", "program": "dft", "energy_above_hull_meV_per_atom": 12, "magnetic_order": "none"}, "notes_on_the_results": {"notes": ["Every transition is moved up by 0.89 eV, which without the coupling would make the least direct gap 5.69 eV, as in HSE06. The coupling narrows r²SCAN's least direct gap by 0.90 eV, to 3.90 eV, which the shift makes 4.79 eV. It narrows r²SCAN's band gap by 0.90 eV, and the same change turns the 5.67 eV in HSE06 into 4.77 eV.", "The polarisations' onsets lie close together: their spread, from where one reaches 1 per μm to where all do, is 0.05 eV.", "Up to 12 eV, the mean ε₂, smoothed, has 5 peaks, of which the lowest in energy and the most prominent are 3.1 at 5.6 eV, 3.3 at 7.5 eV, 2.9 at 9.4 eV and 2.7 at 11.1 eV.", "Without the coupling, by the same functional and shift, absorption would reach 1 per μm at 5.69 eV, which is 0.02 eV above its band gap of 5.67 eV; the spread between polarisations would be 0.29 eV; the index at 589 nm would be 1.80; the Abbe number would be 40.6; a film's efficiency would be 0.0%.", "The remaining notes are on the crystal's structure and ground state.", "Another structure of this formula, one built by analogy with a form of YSO₄F, in space group Pnma, lies 9 meV per atom below the crystal.", "Without spin–orbit coupling, a wide gap in r²SCAN of an oxide of Bi is typically within about 10% of the measured edge of absorption."]}, "run_times": {"this_property": ["r²SCAN single point (14 atoms, 48 k-points): 8 s on 4 vCPUs (AMD EPYC).", "HSE06 single point with band energies (14 atoms, 30 k-points, bands at 7 k-points): 19 s on 16 vCPUs (AMD EPYC).", "r²SCAN+SOC single point with band energies (14 atoms, 48 k-points, with a search for the band edges over many further k-points): 9 s on 16 vCPUs (AMD EPYC).", "r²SCAN+SOC single point with independent-particle optics (14 atoms, 75 k-points, 2,025-point k-mesh for the optics, 88 empty bands): 39 min on 16 vCPUs (AMD EPYC).", "r²SCAN single point with independent-particle optics (14 atoms, 75 k-points, 2,025-point k-mesh for the optics, 44 empty bands): 2.5 min on 16 vCPUs (AMD EPYC).", "r²SCAN single point with independent-particle optics (14 atoms, 84 k-points, 44 empty bands): 3.5 min on 4 vCPUs (AMD EPYC).", "Together these used 11 vCPU-hours."]}}